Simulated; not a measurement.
{"material": "amorphous SiO₂/largely crystalline HfO₂ with an oxide layer of 75% Mg and 25% Ge", "family": "dipole layers between amorphous silica and largely crystalline hafnia", "design": {"dopant": "Ge", "codopant": "Mg", "share": 75}, "added_cations_1e14_per_cm2": {"Ge": 1.81, "Mg": 5.44}, "method": "Learned potentials made this structure. NEP89 quenched the two films, and PET-MAD relaxed them, and then, with every mass set to 25 u, melted the middle of the stack at 5000 K, held it at 3200 K for 4.5 ps, cooled it to 1400 K in 9 ps and then to 100 K, and relaxed it. r²SCAN at 500 eV (PAW, Γ point, dipole correction) then relaxed it for up to 12 steps, towards 0.12 eV/Å. Atoms tagged 0 stayed where the potentials put them, and those tagged 2 moved as one body. The undoped stacks' and crystalline oxides' values were calculated beforehand in the DFT code, with the same PAW files. A threshold shift is the vacuum step of a blank, which is the same stack with a layer of HfO₂, less this stack's.", "check_against_measurements": "This method missed its check: for six elements, differences between mean shifts were 0.32 V off, where 0.25 was allowed and predicting no change gives 0.44. That supports a large change's direction, and not its size. The other quantities are unchecked. No measured shift was compared for Ge.", "limits": "There is no silicon channel, gate metal or fixed charge, and the layer was put at the interface by hand. The potentials have no explicit long-range electrostatics. PET-MAD's energies favour large dipoles more than r²SCAN's do, so it probably exaggerates differences between layers. The slab's free faces can set its gap. The melt's height is fixed by an assumed volume for each oxide, which the added thickness mostly repeats.", "note": "This is one small glass. Its step scatters from glass to glass by 0.6 to 1.2 V, depending on the layer, so only the mean of many is a prediction. A state's shares are as the DFT code divides it among the atoms, and another division would give other shares.", "zero_of_the_shifts": "The blank only adds HfO₂ to HfO₂, which should shift nothing, yet its vacuum step lies 0.26 ± 0.05 V from that of the stack with no layer, for an unknown cause. So the zero of these shifts is unsure by about that much, and those from the blank were mostly more negative than the measured ones.", "threshold_shift_of_all_cells_V": {"mean": -0.305, "standard_error": 0.086, "cells": 127, "mean_from_the_stack_with_no_layer": -0.042}, "r2SCAN": {"vacuum_step_hafnia_less_silica_eV": -0.812, "slab_gap_eV": 4.014, "highest_filled_state_shares": {"O": 0.95, "Si": 0.0, "Hf": 0.03, "Mg": 0.02, "Ge": 0.0}, "lowest_empty_state_shares": {"O": 0.58, "Si": 0.05, "Hf": 0.22, "Mg": 0.05, "Ge": 0.09}, "threshold_shift_V": -0.833, "largest_force_left_eV_per_angstrom": 0.106, "dopants": {"Ge": {"effective_coordination_number": 4.41, "oxygen_bond_angstrom": 1.786, "share_of_its_oxygens_on_Si": 0.12, "share_of_its_oxygens_on_Hf": 0.75}, "Mg": {"effective_coordination_number": 4.82, "oxygen_bond_angstrom": 2.061, "share_of_its_oxygens_on_Si": 0.4, "share_of_its_oxygens_on_Hf": 0.73}}, "Si_O_Si_bridges": 44, "oxygens_on_one_Si": 8, "O_O_bonds": 0}, "structure_from_the_learned_potentials": {"cell_angstrom": [10.5, 10.5, 28.0], "elements": "O Si Si O O Si Si O O Si O O Si O O O O O Si O O O O O O O O O Si O O Si O O O Si Si O O O Si O O O Si O O Si O O Si Si Si O Si O O O O Si O O Si Si Si O Si Si O O O O O O Hf O Hf Hf O O O O Hf Hf O Hf O O O O O O Hf Hf O O Hf Hf O O Hf O O Hf Hf O O O O Hf Hf O O Hf O O Hf O O O O O Hf O O Hf O Hf O Hf O O O O Hf O O O Hf O O O O Hf Mg Ge Mg O O Ge O O O Mg O O O Mg O O Mg Mg", "tags": "011101000001011010001111010101010000000011110111101000111001010111011001112211222121221112221211221122122221111211211122121212111222221211221121111111111111111111", "positions_angstrom": [[0.079, 10.281, 7.607], [8.334, 2.865, 11.596], [7.178, 5.512, 10.732], [1.138, 3.646, 9.773], [1.404, 2.57, 7.404], [6.83, 3.149, 9.062], [5.028, 10.358, 6.972], [2.867, 2.865, 5.293], [10.083, 4.404, 7.627], [9.795, 4.608, 6.016], [2.537, 8.238, 8.376], [7.715, 1.859, 12.708], [1.362, 2.436, 5.782], [8.806, 8.855, 11.752], [4.412, 0.36, 10.916], [9.0, 10.304, 5.448], [7.838, 6.932, 10.336], [5.268, 10.115, 8.551], [1.043, 3.939, 8.203], [8.203, 4.44, 5.664], [8.604, 9.182, 9.123], [5.761, 5.87, 11.467], [1.697, 1.585, 11.247], [0.568, 8.868, 10.206], [4.459, 1.349, 6.668], [0.031, 10.453, 12.309], [0.972, 0.906, 5.392], [4.415, 8.131, 10.401], [0.024, 10.211, 5.97], [1.561, 4.111, 12.292], [4.045, 9.175, 6.439], [4.738, 1.953, 11.078], [6.815, 3.069, 7.448], [0.403, 8.743, 5.449], [2.076, 5.134, 7.809], [9.358, 0.05, 8.66], [3.682, 5.298, 8.03], [0.218, 3.483, 5.255], [10.279, 6.094, 5.566], [7.656, 1.917, 5.329], [4.344, 6.551, 10.838], [0.514, 7.796, 12.732], [8.032, 2.574, 10.009], [0.978, 5.719, 14.059], [0.621, 7.326, 6.189], [4.043, 5.57, 9.581], [3.587, 3.165, 10.96], [5.087, 9.605, 10.093], [6.563, 9.362, 10.719], [2.228, 7.192, 5.978], [10.464, 8.895, 11.728], [4.264, 2.882, 6.14], [7.805, 0.562, 6.194], [8.265, 0.832, 7.739], [0.14, 1.21, 11.291], [5.591, 2.361, 9.76], [6.83, 4.747, 9.358], [6.435, 10.212, 6.189], [4.238, 3.925, 7.397], [1.643, 4.261, 13.971], [4.31, 6.599, 7.277], [1.302, 6.468, 10.109], [3.308, 7.849, 6.987], [1.973, 3.163, 11.048], [1.145, 7.69, 9.118], [9.969, 0.853, 9.887], [7.058, 3.302, 5.877], [7.916, 8.547, 10.428], [3.458, 6.173, 12.113], [5.545, 3.432, 5.26], [0.199, 7.421, 7.773], [9.918, 2.559, 11.806], [7.982, 5.729, 17.838], [5.767, 5.39, 16.762], [4.23, 3.863, 21.219], [0.349, 3.866, 22.694], [7.879, 9.562, 18.681], [2.881, 5.796, 18.508], [5.646, 5.618, 20.736], [3.116, 5.613, 20.931], [2.79, 0.362, 22.742], [1.706, 7.383, 18.766], [6.894, 2.112, 22.32], [10.048, 5.6, 18.235], [8.368, 5.613, 20.931], [6.895, 9.112, 22.32], [10.329, 1.943, 17.228], [5.925, 4.357, 14.389], [9.665, 1.05, 14.949], [8.04, 7.361, 22.743], [5.599, 3.866, 22.691], [5.643, 2.116, 20.734], [4.489, 5.719, 15.281], [1.645, 9.11, 22.321], [3.249, 4.343, 14.218], [9.53, 3.751, 19.158], [1.645, 5.612, 22.322], [4.232, 7.363, 21.22], [6.684, 0.098, 14.572], [0.004, 6.937, 16.69], [1.645, 2.112, 22.319], [0.349, 0.366, 22.693], [6.904, 0.729, 18.375], [9.482, 3.863, 21.219], [9.481, 7.364, 21.22], [0.348, 7.367, 22.696], [0.394, 2.117, 20.736], [4.349, 0.345, 19.089], [9.242, 9.44, 17.216], [5.782, 9.134, 15.736], [6.194, 5.268, 18.731], [3.117, 9.112, 20.931], [6.533, 8.582, 17.513], [7.655, 4.945, 15.893], [8.04, 0.362, 22.742], [1.472, 0.221, 18.837], [10.143, 7.08, 14.795], [4.344, 4.134, 19.027], [2.79, 7.36, 22.744], [3.116, 2.115, 20.93], [4.51, 7.051, 19.06], [8.367, 9.114, 20.931], [6.305, 2.191, 14.466], [2.791, 3.862, 22.745], [9.35, 0.352, 19.237], [9.481, 0.364, 21.218], [4.193, 9.592, 16.671], [5.08, 2.074, 18.233], [8.368, 6.288, 14.689], [4.23, 0.364, 21.218], [5.598, 0.367, 22.692], [0.396, 5.617, 20.737], [8.367, 2.114, 20.93], [5.598, 7.366, 22.695], [0.525, 8.952, 18.53], [0.395, 9.116, 20.735], [9.464, 7.576, 19.135], [5.178, 2.366, 12.596], [6.896, 5.612, 22.321], [5.646, 9.116, 20.736], [3.108, 5.954, 16.6], [6.736, 3.395, 18.494], [8.041, 3.862, 22.744], [1.161, 2.304, 18.682], [2.777, 0.22, 17.341], [10.149, 10.122, 15.86], [1.504, 6.256, 12.007], [7.98, 4.481, 11.73], [9.644, 4.437, 16.412], [9.888, 2.755, 15.721], [2.941, 2.15, 17.77], [0.828, 3.092, 14.702], [8.049, 2.981, 15.297], [8.3, 2.169, 18.807], [1.376, 4.44, 18.42], [5.201, 7.495, 14.821], [9.519, 9.04, 14.597], [4.573, 4.352, 12.662], [1.214, 9.7, 16.472], [5.388, 2.047, 16.217], [4.795, 8.974, 18.569], [8.5, 0.067, 13.543]]}, "structure_after_r2SCAN": {"cell_angstrom": [10.5, 10.5, 28.0], "elements": "O Si Si O O Si Si O O Si O O Si O O O O O Si O O O O O O O O O Si O O Si O O O Si Si O O O Si O O O Si O O Si O O Si Si Si O Si O O O O Si O O Si Si Si O Si Si O O O O O O Hf O Hf Hf O O O O Hf Hf O Hf O O O O O O Hf Hf O O Hf Hf O O Hf O O Hf Hf O O O O Hf Hf O O Hf O O Hf O O O O O Hf O O Hf O Hf O Hf O O O O Hf O O O Hf O O O O Hf Mg Ge Mg O O Ge O O O Mg O O O Mg O O Mg Mg", "tags": "011101000001011010001111010101010000000011110111101000111001010111011001112211222121221112221211221122122221111211211122121212111222221211221121111111111111111111", "positions_angstrom": [[0.079, 10.281, 7.607], [8.429, 2.969, 11.463], [7.201, 5.573, 10.683], [1.09, 3.657, 9.761], [1.404, 2.57, 7.404], [6.922, 3.21, 9.035], [5.028, 10.358, 6.972], [2.867, 2.865, 5.293], [10.083, 4.404, 7.627], [9.795, 4.608, 6.016], [2.537, 8.238, 8.376], [7.669, 1.941, 12.437], [1.362, 2.436, 5.782], [8.856, 8.933, 11.678], [4.447, 0.388, 10.895], [9.0, 10.304, 5.448], [7.895, 6.968, 10.286], [5.268, 10.115, 8.551], [1.043, 3.939, 8.203], [8.203, 4.44, 5.664], [8.597, 9.18, 9.066], [5.792, 5.948, 11.405], [1.745, 1.585, 11.151], [0.59, 8.917, 10.136], [4.459, 1.349, 6.668], [0.104, 10.514, 12.261], [0.972, 0.906, 5.392], [4.41, 8.177, 10.374], [0.024, 10.211, 5.97], [1.756, 4.106, 12.19], [4.045, 9.175, 6.439], [4.777, 1.982, 10.981], [6.815, 3.069, 7.448], [0.403, 8.743, 5.449], [2.076, 5.134, 7.809], [9.358, 0.05, 8.66], [3.682, 5.298, 8.03], [0.218, 3.483, 5.255], [10.279, 6.094, 5.566], [7.656, 1.917, 5.329], [4.369, 6.608, 10.814], [0.602, 7.883, 12.635], [8.25, 2.77, 9.848], [0.929, 5.736, 13.841], [0.621, 7.326, 6.189], [4.02, 5.611, 9.58], [3.628, 3.129, 10.639], [5.11, 9.629, 10.092], [6.584, 9.368, 10.708], [2.228, 7.192, 5.978], [10.511, 8.981, 11.663], [4.264, 2.882, 6.14], [7.805, 0.562, 6.194], [8.265, 0.832, 7.739], [0.181, 1.268, 11.254], [5.802, 2.31, 9.78], [6.795, 4.804, 9.322], [6.435, 10.212, 6.189], [4.238, 3.925, 7.397], [1.692, 4.322, 13.861], [4.31, 6.599, 7.277], [1.292, 6.484, 10.083], [3.308, 7.849, 6.987], [2.047, 3.151, 10.933], [1.145, 7.707, 9.101], [9.937, 0.862, 9.896], [7.058, 3.302, 5.877], [7.941, 8.573, 10.394], [3.505, 6.248, 12.116], [5.545, 3.432, 5.26], [0.199, 7.421, 7.773], [9.99, 2.629, 11.785], [7.965, 6.087, 17.468], [5.728, 5.818, 16.413], [4.221, 4.262, 20.858], [0.339, 4.265, 22.332], [7.86, 9.941, 18.343], [2.85, 6.222, 18.14], [5.636, 6.017, 20.375], [3.107, 6.012, 20.57], [2.781, 0.761, 22.38], [1.728, 7.821, 18.447], [6.884, 2.511, 21.958], [10.002, 5.975, 17.916], [8.358, 6.013, 20.57], [6.885, 9.511, 21.958], [10.201, 2.307, 17.003], [5.919, 4.572, 14.147], [9.584, 1.253, 14.68], [8.03, 7.761, 22.382], [5.59, 4.265, 22.33], [5.634, 2.515, 20.373], [4.442, 6.058, 14.949], [1.636, 9.51, 21.96], [3.266, 4.452, 14.178], [9.501, 4.15, 18.811], [1.635, 6.011, 21.961], [4.222, 7.763, 20.859], [6.65, 0.312, 14.32], [0.03, 7.243, 16.377], [1.635, 2.512, 21.958], [0.34, 0.765, 22.332], [6.896, 1.107, 18.056], [9.472, 4.262, 20.858], [9.472, 7.764, 20.858], [0.339, 7.767, 22.334], [0.385, 2.516, 20.375], [4.32, 0.73, 18.732], [9.237, 9.752, 16.903], [5.702, 9.388, 15.428], [6.173, 5.672, 18.369], [3.108, 9.511, 20.57], [6.504, 8.938, 17.202], [7.587, 5.192, 15.57], [8.031, 0.761, 22.381], [1.472, 0.637, 18.485], [10.106, 7.187, 14.518], [4.338, 4.534, 18.671], [2.78, 7.759, 22.383], [3.107, 2.514, 20.569], [4.512, 7.43, 18.702], [8.357, 9.513, 20.57], [6.294, 2.38, 14.26], [2.781, 4.261, 22.384], [9.351, 0.698, 18.884], [9.471, 0.763, 20.857], [4.128, 9.895, 16.341], [5.055, 2.464, 17.934], [8.284, 6.517, 14.346], [4.22, 0.763, 20.857], [5.589, 0.766, 22.331], [0.386, 6.017, 20.376], [8.357, 2.513, 20.568], [5.589, 7.766, 22.334], [0.524, 9.372, 18.21], [0.386, 9.516, 20.374], [9.465, 7.941, 18.79], [5.081, 2.48, 12.498], [6.886, 6.011, 21.96], [5.636, 9.515, 20.375], [3.072, 6.43, 16.229], [6.729, 3.788, 18.048], [8.031, 4.261, 22.383], [1.153, 2.696, 18.338], [2.774, 0.624, 16.973], [10.142, 10.314, 15.508], [1.537, 6.288, 11.949], [8.046, 4.568, 11.656], [9.615, 4.749, 16.004], [9.82, 2.993, 15.44], [2.923, 2.562, 17.419], [0.87, 3.146, 14.553], [8.019, 3.202, 15.014], [8.317, 2.548, 18.399], [1.36, 4.848, 18.048], [5.15, 7.814, 14.415], [9.487, 9.174, 14.329], [4.553, 4.427, 12.59], [1.218, 10.044, 16.153], [5.335, 2.282, 15.94], [4.767, 9.362, 18.236], [8.419, 0.19, 13.326]]}, "run_times": ["melt and quench of 2 cells with the learned potential PET-MAD, 64 runs (162 atoms): 1,965 to 5,062 s each on 4 vCPUs (AMD EPYC, Intel Xeon).", "r²SCAN relaxation, 128 runs (162 atoms): 95 to 1,274 s each on 16 vCPUs (AMD EPYC, Intel Xeon).", "HSE06 single point, 3 runs (162 atoms): 422 to 584 s each on 16 vCPUs (AMD EPYC)."]}